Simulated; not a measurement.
{"subject": "Segregation of S in place of Cu to the coincidence interface of Al-terminated θ-CuAl2(001) with N-terminated WC-type TaN(0001)", "series": ["Guests in place of Cu at the coincidence interface of Al-terminated θ-CuAl2(001) with N-terminated WC-type TaN(0001), in which the guest changes", "S in place of Cu at the interfaces of CuAl2 (θ phase), in which the other material or the faces that meet changes"], "method": "Plane-wave PAW r²SCAN, at a cutoff of 510 eV, with no spin–orbit coupling, zero-point energy or entropy. The periodic cell has 210 sites and one guest for every 1.08 nm² of the interface, 8.5 Å from its images. Its size is fixed, and its second interface, whose atoms are held, is 13.8 Å away across the CuAl2. The learned potential PET-MAD proposed forms at the interface from 42 starts. r²SCAN relaxed 9 of those forms, mostly the likeliest to be lowest. The perfect crystal, in a cell of 96 sites, was searched likewise. Throughout, the perfect crystal included, the guest replaces one Cu atom. It may prefer another sort of site, which isn't compared here. A guest beside a vacancy wasn't tried, and a large one may lie lower there. Nor was it tried on the sites of the TaN or inside that, where it may lie lower. Relaxations ran to 0.015 eV/Å, looser than the program's default, on 4 k-points with a Gaussian smearing of 0.25 eV. Each energy is a single point on 24 k-points, at a smearing of 0.15 eV, with a search for lower electronic states, extrapolated to no smearing. In those the program solves a few k-points and interpolates to the rest, which isn't its default, and the search's trials take a coarser mesh. The other cells' meshes are about as dense. The other methods are such single points on r²SCAN's lowest structures, scaled to their own volume of CuAl2: PBEsol (480 eV, lengths × 1.0011) and RPBE (480 eV, lengths × 1.0199). Neighbours are an element's atoms up to 1.25 times as far as its nearest. A Bader charge is left out where the program warned that the basins are ill-defined. A segregation energy is a form's energy less that of the guest's lowest form in the perfect crystal, so a negative one means that the interface binds it. Whether the guest would dissolve or precipitate isn't tested.", "known_errors": "In our tests on 6 cases at interfaces, twice the area moved the lowest segregation energy by 0.04 eV on average (8% of the mean size, and at most 0.11 eV), and the change in the work of separation by 0.07 eV on average (8% of the mean size, and at most 0.18 eV). Harder searches on other potentials found a form over 0.05 eV lower, in the bulk or at the interface, in none of 20 random cases, and on the faces in 4 of 20. None of those tests had a compound wire or SiO2. ", "lab_check": "Too few measurements could be compared to pass or fail our segregation energies at interfaces. Against the only one, a loosely measured enthalpy at Al's interface with Al₂O₃, r²SCAN bound the guest too weakly, by 57% of the measured size.", "clean_interface": {"method": "r²SCAN", "surface_cells_of_wire_and_partner": [3, 15], "angle_between_their_shortest_lattice_vectors_deg": 15.0, "wire_strain_percent": 0, "partner_principal_strains_percent": [0.1, -3.7], "wire_thickness_A": 13.8, "partner_thickness_A": 9.8, "wire_atoms_in_a_full_layer": 18, "wire_atoms_added_at_the_interface": 15, "wires_outer_layers": [{"atoms": 14, "spacing_from_the_partners_first_layer_A": 1.09}], "pairs_across_the_interface": {"Al-N": {"shortest_A": 1.87, "within_2.3_A": {"pairs_per_nm2": 38.9, "mean_A": 1.99}}, "Al-Ta": {"shortest_A": 2.94, "within_3.49_A": {"pairs_per_nm2": 38.9, "mean_A": 3.05}}, "Cu-N": {"shortest_A": 3.08}}, "work_of_separation_J_m2": 5.45, "parted_face": "The faces keep the interface's own arrangement or number of atoms, so they aren't both perfect.", "work_of_parting_one_layer_within_the_wire_J_m2": 2.54, "found_by": "learned potentials' searches over translations and the number of the wire's formula units, with the lowest forms relaxed in r²SCAN. The orientation and termination were chosen, and the interface was kept sharp.", "antisites": "The clean interface already has Cu on or near sites of the crystal's Al (2.6 to 3.2 Å from the plane) and Al on a site of the crystal's Cu (3.6 Å from the plane). Sites here are named by their atoms in the clean cell. So a guest or vacancy in such an atom's place is really on the other sublattice, and its binding includes that antisite's removal, while the other element in its place restores the crystal's order."}, "in_the_perfect_crystal": [{"form": "off its site, with one Cu site left empty 2.8 Å away", "r²SCAN": {"site_without_the_guest": {"neighbours": "2 Cu at a mean 2.40 Å and 8 Al at a mean 2.56 Å", "Voronoi_volume_A3": 12.1}, "guest_off_that_site_A": 2.8, "guest_to_neighbours_A": {"Al": [2.24, 2.24, 2.31, 2.31]}, "guest_Voronoi_volume_A3": 15.3, "largest_move_of_the_host_A": 0.62}}], "at_the_interface": [{"form": "off its site, 2.0 Å from the plane, with one Cu site (the roomiest) left empty 1.6 Å away", "such_places_per_nm2": 0.93, "r²SCAN": {"site_without_the_guest": {"neighbours": "7 Al at a mean 2.63 Å and 2 Cu at a mean 2.51 Å", "Voronoi_volume_A3": 15.8}, "guest_off_that_site_A": 1.57, "guest_to_neighbours_A": {"Cu": [2.29], "Al": [2.36, 2.43, 2.44], "N": [3.0, 3.15, 3.25]}, "guest_Voronoi_volume_A3": 17.3, "largest_move_of_the_host_A": 0.45, "segregation_energy_eV": -1.72}}, {"form": "in place of Cu, 2.6 Å from the plane", "such_places_per_nm2": 0.93, "r²SCAN": {"site_without_the_guest": {"neighbours": "2 Cu at a mean 2.56 Å and 9 Al at a mean 2.75 Å", "Voronoi_volume_A3": 14.2}, "guest_off_that_site_A": 0.58, "guest_to_neighbours_A": {"Cu": [2.33], "Al": [2.37, 2.37, 2.42, 2.65], "N": [3.12, 3.16, 3.16]}, "guest_Voronoi_volume_A3": 15.3, "largest_move_of_the_host_A": 0.28, "segregation_energy_eV": -1.55}}, {"form": "in place of Cu, 2.5 Å from the plane", "such_places_per_nm2": 0.93, "r²SCAN": {"site_without_the_guest": {"neighbours": "4 Cu at a mean 2.64 Å and 6 Al at a mean 2.58 Å", "Voronoi_volume_A3": 13.6}, "guest_off_that_site_A": 0.37, "guest_to_neighbours_A": {"Al": [2.35, 2.41, 2.43], "Cu": [2.37, 2.8, 2.96], "N": [3.18, 3.19, 3.21]}, "guest_Voronoi_volume_A3": 15.4, "largest_move_of_the_host_A": 0.39, "segregation_energy_eV": -1.2}}, {"form": "in place of Cu, 2.5 Å from the plane", "such_places_per_nm2": 0.93, "r²SCAN": {"site_without_the_guest": {"neighbours": "6 Al at a mean 2.50 Å and 3 Cu at a mean 2.72 Å", "Voronoi_volume_A3": 13.5}, "guest_to_neighbours_A": {"Al": [2.37, 2.37, 2.44, 2.69, 2.7], "Cu": [2.77, 2.88, 3.06], "N": [3.14, 3.33, 3.38]}, "guest_Voronoi_volume_A3": 15.3, "largest_move_of_the_host_A": 0.4, "segregation_energy_eV": -1.07}}, {"form": "in place of Cu, 2.2 Å from the plane (the tightest site)", "such_places_per_nm2": 0.93, "r²SCAN": {"site_without_the_guest": {"neighbours": "6 Al at a mean 2.54 Å, 3 Cu at a mean 2.50 Å and 1 N at a mean 3.08 Å", "Voronoi_volume_A3": 12.8}, "guest_off_that_site_A": 1.09, "guest_to_neighbours_A": {"Cu": [2.21, 2.24], "Al": [2.27, 2.32, 2.71, 2.77], "N": [2.9, 3.26, 3.32]}, "guest_Voronoi_volume_A3": 14.2, "largest_move_of_the_host_A": 0.42, "segregation_energy_eV": -0.99}}], "lowest_form": {"segregation_energy_eV": {"r²SCAN": -1.72, "PBEsol": -1.89, "RPBE": -1.47}, "agreement": "The methods agree on the sign. In r²SCAN, PBEsol and RPBE the interface binds the guest. They span 0.42 eV, or 22% of the largest."}, "cohesion": {"method": "The cell is parted between its two materials by 13 Å of vacuum, with a dipole correction, and relaxed. The change in the work of separation is the guest's energy on the faces less that in its lowest form at the interface (Rice and Wang's measure), so a positive one strengthens it and a negative one embrittles it. This is ideal brittle parting, with no plasticity, and it matters only as far as the guest gathers there. r²SCAN relaxed 6 of the potential's forms on the faces. The two materials stay joined at the cell's second interface.", "lab_check": "This sort missed its lab check, of the sign of a guest's effect on adhesion. With the guest in the lowest form that counted on either face, r²SCAN (in some cases r²SCAN+rVV10) had the right sign in 12 of 13 cases where it lowers a measured adhesion, and in 6 of 11 where it raises one (3 of 11 before we found values on oxides' faces unsound, and stopped counting them). With the guest kept on the wire's face those were 9 of 13 and 9 of 11. Most of the measurements are loose, and a bare face can be far more reactive than a real one.", "doubts": ["Some of these results are doubtful; see the notes after them."], "with_the_guest_on_the_face_of_the_wire": {"form": "0.6 Å beyond the outermost plane of the face of CuAl2, with one Cu site left empty 3.0 Å away", "r²SCAN": {"site_without_the_guest": {"neighbours": "3 Cu at a mean 2.49 Å and 6 Al at a mean 2.51 Å", "Voronoi_volume_A3": 12.6}, "guest_off_that_site_A": 2.97, "guest_to_neighbours_A": {"Al": [2.32, 2.32, 2.34]}, "largest_move_of_the_host_A": 1.36, "change_in_work_function_eV": 0.06, "segregation_energy_eV": -3.02}, "change_in_work_of_separation_eV_per_guest": {"r²SCAN": -1.3, "PBEsol": -0.93, "RPBE": -1.27}, "at_this_coverage": {"r²SCAN": {"J_m2": -0.19, "percent_of_the_clean_work": -3.5}}, "agreement": "The methods agree on the sign. In r²SCAN, PBEsol and RPBE it lowers the work of this parting, which may not be the easiest. They span 0.37 eV, or 28% of the largest."}, "with_the_guest_on_the_face_of_the_other_material": "No form there counted, so there's no value, though that parting may be the easier one.", "notes_on_the_results": {"doubts": ["A form that counts on the faces moves three or more of the host's atoms by over 0.6 Å in this narrow cell, so its energy may depend on the coverage. ", "The clean CuAl2 parts more easily within itself, so this isn't where the joint would break, and its own atoms may also gain by staying on the other face.", "So its faces are metastable, and the value of a guest that disturbs them is unsure by up to about 1.4 eV."]}}, "structure": {"about": "The lowest form at the interface, relaxed in r²SCAN, in Å, from the guest outwards. The interface is normal to z.", "cell": [[6.001, 6.001, 0.0], [-12.001, 6.001, 0.0], [1.585, -1.301, 23.64]], "atoms": "S 0.00 0.00 0.00; Cu 1.34 0.18 -1.84; Al -0.98 1.50 1.54; Al 0.35 2.23 -0.90; Al 1.86 0.66 1.44; Al -2.66 1.07 -0.77; Al 1.16 -2.61 -0.85; N -1.43 0.03 2.63; N 1.53 -0.82 2.63; N 0.65 1.96 2.51; Al -2.90 -0.43 1.53; Cu 3.30 -0.53 -0.52; Al -1.56 -2.57 -1.56; Cu 2.72 2.04 -0.48; Al -0.85 1.19 -3.15; Al 2.60 -1.96 1.47; Al 0.40 -1.80 -3.24; Cu -3.51 -1.37 -0.62; N -0.57 -2.88 2.62; Al 1.18 3.49 1.41; Ta 0.24 0.35 3.98; Cu -1.70 3.18 -1.81; Al -2.07 -3.29 1.50; Al -2.80 -0.67 -3.03; Al 0.58 -3.96 1.51; N -2.14 2.80 2.49; Al 2.23 2.29 -2.98; Cu 1.23 0.27 -4.25; N 3.46 1.15 2.60; Al 3.30 -0.80 -3.02; Ta -1.74 -1.63 3.99; Al -3.74 2.39 1.41; N -3.33 -2.06 2.55; Ta 1.03 -2.41 3.99; Al 4.65 -0.03 1.47; Ta -2.57 1.18 4.02; N -4.18 0.77 2.49; Al -1.77 4.39 1.39; N 2.24 -3.62 2.51; Al 3.96 -2.95 -0.91; Ta 3.06 -0.43 4.04; Ta -0.55 3.18 4.00; Ta 2.25 2.36 4.02; Cu -4.88 0.29 -1.83; Al 0.27 4.26 -3.01; N 4.26 -1.64 2.57; Cu -1.73 -2.76 -4.12; Al 2.33 -3.71 -3.06; Al -3.80 2.33 -3.03; Al -0.83 -0.70 -5.35; Cu 5.27 1.44 -0.45; Cu -3.57 4.20 -0.63; N -1.36 -0.02 5.44; Cu -1.73 3.29 -4.26; N 1.44 -0.82 5.45; N 0.64 1.97 5.45; Al 0.31 2.31 -5.41; Al -5.75 0.36 1.39; Al -5.39 2.38 -0.77; Cu 5.80 -1.23 -0.49; Al 3.41 -4.75 1.43; Al -2.68 1.17 -5.32; Ta -4.56 -0.83 4.00; Al 5.26 1.16 -2.93; Al 2.26 -1.75 -5.45; N -0.56 -2.82 5.45; Cu -6.03 -1.46 -0.43; Al 5.43 -2.80 1.49; Al 3.30 1.21 -5.25; Cu -4.78 0.28 -4.27; Ta 3.84 -3.23 4.01; N -2.16 2.79 5.44; Al 0.32 -3.72 -5.37; Ta -3.35 3.98 3.99; N 3.44 1.18 5.48; Cu 4.28 -2.73 -4.22; N -4.94 3.56 2.54; Al -2.73 5.24 -3.00; Ta 5.05 1.56 4.04; N -3.36 -2.03 5.45; N -6.15 -1.23 2.56; Al -3.77 -1.84 -5.32; N 6.27 0.36 2.56; Cu 1.28 0.34 -6.66; N -2.95 5.59 2.50; Ta 1.85 -5.22 4.01; N -4.17 0.77 5.44; N 2.24 -3.62 5.44; Ta 0.24 0.37 6.92; Ta -5.36 1.97 3.99; N 4.25 -1.63 5.45; Al 6.25 -1.73 -2.90; Ta 5.85 -1.23 4.02; Ta -1.76 -1.62 6.92; Ta 1.04 -2.42 6.91; Al 5.22 -0.62 -5.22; Ta -2.56 1.17 6.90; Cu -1.74 -2.92 -6.64; Cu -1.67 3.21 -6.63; N -6.96 1.57 2.51; Al -6.78 1.31 -3.10; Ta 3.04 -0.42 6.92; Al 7.42 -0.84 1.44; Ta -0.55 3.17 6.90; Al 7.52 0.53 -1.08; Ta 2.24 2.37 6.93; Al 0.32 -1.77 -7.47; Al -7.64 0.24 -0.84; Al -3.86 4.16 -5.24; Al 3.35 -4.72 -5.40; Al -2.54 -0.72 -7.57; Cu -4.69 0.11 -6.67; Al -0.50 1.53 -8.08; N -6.16 -1.23 5.43; N 6.25 0.37 5.45; Ta -4.55 -0.83 6.90; Al -5.81 2.20 -5.55; Ta -7.36 -0.03 3.99; Cu 7.31 0.28 -4.08; Cu 4.23 -2.58 -6.76; Al 2.12 2.44 -7.74; Al 3.56 -0.24 -7.67; N -1.36 -0.02 8.36; N 1.43 -0.82 8.36; Ta 3.84 -3.23 6.90; N 0.65 1.96 8.36; N 5.04 -4.43 5.43; Ta -3.35 3.98 6.90; Al -6.73 -0.72 -5.41; Al -3.75 2.23 -7.50; Ta 5.04 1.58 6.92; N -0.56 -2.82 8.35; Ta 1.85 -5.22 6.91; Ta -5.36 1.97 6.88; N -2.17 2.79 8.32; N 3.44 1.18 8.36; Ta 5.85 -1.23 6.89; Al 2.34 -3.79 -8.00; N 7.05 -2.43 5.43; N -3.36 -2.02 8.36; Cu 1.45 0.18 -9.13; Al 0.15 4.42 -8.14; N -4.16 0.78 8.32; N 2.24 -3.63 8.33; N 4.24 -1.63 8.32; Al -2.57 5.38 -7.38; Cu -0.93 -0.66 -9.45; Cu -2.00 -2.82 -9.18; Cu 7.33 0.36 -6.57; Ta 0.24 0.36 9.89; Cu -1.97 3.47 -9.07; Cu 0.77 -2.56 -9.59; Ta -7.36 -0.03 6.89; Al -2.69 1.05 -9.67; Ta -1.75 -1.62 9.84; Al -5.48 4.24 -7.38; Ta 1.04 -2.42 9.82; Ta -2.59 1.22 9.80; Al 5.70 1.41 -8.39; Cu 3.14 -1.92 -9.56; Ta -0.56 3.16 9.78; Ta 3.05 -0.41 9.83; Ta 2.26 2.36 9.87; N 6.25 0.38 8.33; N -6.16 -1.23 8.32; Cu -5.11 0.66 -9.09; N 9.05 -0.42 5.43; N 5.03 -4.42 8.31; Cu -0.43 1.39 -10.67; Ta -4.59 -0.81 9.82; Cu 5.40 -1.01 -9.42; Ta 3.86 -3.22 9.79; Al 2.06 2.13 -10.62; Ta -3.40 3.99 9.84; N 7.04 -2.42 8.30; Ta 5.03 1.56 9.83; N -1.47 0.00 11.14; Al -4.47 3.40 -9.74; Ta 1.86 -5.25 9.82; Ta -5.38 1.98 9.73; N 1.50 -0.86 11.17; N 0.66 2.02 11.18; Ta 5.83 -1.22 9.75; Al -6.95 2.31 -8.77; Al 1.12 -0.64 -11.42; Al -3.30 -1.26 -11.01; N -0.53 -2.87 11.20; N -2.17 2.84 11.12; N 3.46 1.19 11.17; Al -0.99 -2.80 -11.42; Cu -2.56 2.86 -11.30; Cu 7.75 -0.11 -9.10; N -4.23 0.84 11.16; N 2.26 -3.63 11.23; N -3.34 -2.00 11.39; N 4.27 -1.62 11.18; Al 4.26 0.05 -11.31; Al 1.96 -3.52 -11.43; Cu -7.60 0.02 -9.48; Ta -7.32 -0.03 9.79; N 9.04 -0.42 8.33; Al -0.58 4.81 -11.39; Al -4.66 1.08 -11.47; N 6.25 0.33 11.22; N -6.17 -1.30 11.20; N 5.06 -4.43 11.16; Al -3.41 5.64 -11.45; N 6.95 -2.43 11.14; Al -6.96 3.30 -11.35; N 9.12 -0.40 11.22"}, "run_times": ["relaxations with the learned potential PET-MAD, which propose the guest's sites, 3 runs (96 to 210 atoms): 96 to 1,042 s each on 16 vCPUs (Intel Xeon).", "r²SCAN relaxation, 7 runs (96 atoms): 94 to 540 s each on 8 vCPUs (AMD EPYC, Intel Xeon).", "r²SCAN single point, with a search for lower electronic states, in the DFT code, 2 runs (96 atoms): 273 to 359 s each on 8 vCPUs (AMD EPYC).", "PBEsol stresses of the perfect crystal, for its lattice, in the DFT code (6 atoms): 51 s on 16 vCPUs (AMD EPYC).", "PBEsol single point, with a search for lower electronic states, in the DFT code, 2 runs (96 atoms): 176 to 186 s each on 8 vCPUs (AMD EPYC, Intel Xeon).", "RPBE stresses of the perfect crystal, for its lattice, in the DFT code (6 atoms): 49 s on 16 vCPUs (AMD EPYC).", "RPBE single point, with a search for lower electronic states, in the DFT code, 2 runs (96 atoms): 177 to 235 s each on 8 vCPUs (AMD EPYC).", "r²SCAN relaxation, 14 runs (210 atoms): 14 to 74 s each on one H100.", "r²SCAN relaxation, 14 runs (210 atoms): 279 to 1,350 s each on 16 vCPUs (AMD EPYC, AMD EPYC 9755, Intel Xeon).", "r²SCAN single point, with a search for lower electronic states, in the DFT code, 6 runs (210 atoms): 59 to 186 s each on one H100.", "r²SCAN single point, with a search for lower electronic states, in the DFT code, 5 runs (210 atoms): 979 to 2,174 s each on 16 vCPUs (AMD EPYC, Intel Xeon).", "PBEsol single point, with a search for lower electronic states, in the DFT code (210 atoms): 1,011 s on 16 vCPUs (Intel Xeon).", "PBEsol single point, with a search for lower electronic states, in the DFT code, 5 runs (210 atoms): 38 to 71 s each on one H100.", "RPBE single point, with a search for lower electronic states, in the DFT code (210 atoms): 649 s on 16 vCPUs (AMD EPYC).", "RPBE single point, with a search for lower electronic states, in the DFT code, 5 runs (210 atoms): 44 to 84 s each on one H100."]}